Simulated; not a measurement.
{"material": "amorphous Al₀.₅Sc₀.₅O₁.₂₉N₀.₁₄ on GaN", "family": "amorphous insulators on GaN and silicon carbide", "design": {"channel": "GaN", "host": "Sc", "guest": "Al", "share": 0.5, "nitrogen": 0.1}, "what": "one periodic stack of amorphous Al₀.₅Sc₀.₅O₁.₂₉N₀.₁₄ and GaN(0001), with two interfaces", "formula": "Al25Ga120Sc25H18N128O72", "method": "Quenched from the melt with the learned potential PET-MAD, and partly relaxed in r²SCAN with the channel's inner planes held. The barriers use this stack's line-up, HSE06 edges for the channel, and dielectric-dependent PBE0 edges for the vibrating glass. The channel is two mirrored halves, whose backs are capped with hydrogen and face each other across a gap.", "check_against_measurements": {"summary": "Barriers for holes were compared with 18 photoemission values from three groups, mostly of simple oxides on GaN. A change of insulator within one group's values was 0.63 eV off, against 1.03 eV for predicting no change, but among the metal oxides alone it was hardly better than predicting no change. Barriers for electrons failed the same check (1.6 eV off, no better than no change), and oxynitrides, the interface's own dipole and the other properties are unchecked.", "properties": {"barrier for holes": {"bar": "missed, with an error in a change of 0.63 eV, where 0.5 was allowed and predicting no change gives 1.03", "least_change_taken_as_resolved": "0.65 eV"}}, "failed": {"barrier for electrons": "an error in a change of 1.63 eV, against a bar of 0.50 and 1.60 for predicting no change"}}, "known_limit": "Against 12 measured cases on GaN and SiC, ten of this method's conduction edges were within about 0.8 eV, as often high as low. MgO's was about 3 eV too low, and that of an oxide of Al and Ti 1.5 eV too high. So a change in the barrier for electrons between insulators was no better than predicting none.", "caveats": ["By our own rule, a cell is partly crystallised if its cations' strongest Bragg peak is over half a perfect crystal's. Glassy ones have 0.15 to 0.4 of it, and some lie between.", "The hybrid's gaps of these glasses can miss those of real films by about 2 eV either way. Silica's is 9.9 eV against a measured 8.9 (Afanas'ev and Stesmans, 2000), and MgO's barriers on GaN are 2.3 eV for holes and 0.1 for electrons, against a measured 1.2 and 2.8 (Supardan and colleagues, 2019)."], "against_photoemission": "This very pair wasn't compared. In the check's Al₂O₃ on GaN, the insulator's conduction edge over the channel's valence edge is 0.13 eV above the median of 3 series of measurements (whose values span 0.8 eV), and the barrier for holes is within 0.1 eV of the median of 2 series of measurements (whose values span 0.8 eV). In the check's Al₀.₆₄Ti₀.₃₆O₁.₆₈ on GaN, the insulator's conduction edge over the channel's valence edge is 1.55 eV above one group's measured value, and the barrier for holes is 0.66 eV above one group's measured value. Nitrogen moves the valence edge, and this design may miss by another amount.", "quench_ps": 13.8, "partly_crystallised": false, "strongest_bragg_peak_of_the_cations": 0.153, "barriers_ev": {"electrons": 1.798, "holes": 0.799}, "r2scan_gap_at_one_k_point_ev": 2.09, "largest_force_left_ev_angstrom": 0.103, "structure_from_learned_potential": {"lattice_angstrom": [[9.567, 5.524, 0.0], [-9.567, 5.524, 0.0], [0.0, 0.0, 46.268]], "sites_fractional": [["Ga", 0.9955, 0.4971, 0.6073], ["Ga", 0.167, 0.833, 0.6054], ["Ga", 0.9994, 0.0009, 0.6065], ["Ga", 0.1633, 0.3386, 0.6071], ["Ga", 0.3392, 0.67, 0.6054], ["Ga", 0.3294, 0.1707, 0.606], ["Ga", 0.5, 0.5027, 0.6049], ["Ga", 0.6699, 0.8348, 0.6047], ["Ga", 0.4955, 0.003, 0.6071], ["Ga", 0.6643, 0.3349, 0.6074], ["Ga", 0.8313, 0.6633, 0.6057], ["Ga", 0.8246, 0.166, 0.6068], ["N", 0.166, 0.6636, 0.5934], ["N", 0.3304, 0.0032, 0.5925], ["N", 0.1626, 0.1705, 0.5929], ["N", 0.3311, 0.4995, 0.5921], ["N", 0.5027, 0.8398, 0.5926], ["N", 0.4984, 0.3342, 0.592], ["N", 0.6678, 0.6669, 0.5913], ["N", 0.8351, 0.005, 0.5927], ["N", 0.6611, 0.1669, 0.5925], ["N", 0.8319, 0.4974, 0.592], ["N", 0.9991, 0.8339, 0.5927], ["N", 0.9944, 0.3312, 0.593], ["Ga", 0.166, 0.6656, 0.5506], ["Ga", 0.3335, 0.0009, 0.5503], ["Ga", 0.1662, 0.1674, 0.5506], ["Ga", 0.3328, 0.4993, 0.5501], ["Ga", 0.5005, 0.8348, 0.5502], ["Ga", 0.5003, 0.3332, 0.5502], ["Ga", 0.667, 0.6663, 0.5497], ["Ga", 0.8342, 0.0014, 0.5504], ["Ga", 0.666, 0.1669, 0.5505], ["Ga", 0.833, 0.4991, 0.5503], ["Ga", 0.9997, 0.8335, 0.5504], ["Ga", 0.9993, 0.3331, 0.5507], ["N", 0.0, 0.5, 0.5365], ["N", 0.1667, 0.8333, 0.5365], ["N", 0.0, 0.0, 0.5365], ["N", 0.1667, 0.3333, 0.5365], ["N", 0.3333, 0.6667, 0.5365], ["N", 0.3333, 0.1667, 0.5365], ["N", 0.5, 0.5, 0.5365], ["N", 0.6667, 0.8333, 0.5365], ["N", 0.5, 0.0, 0.5365], ["N", 0.6667, 0.3333, 0.5365], ["N", 0.8333, 0.6667, 0.5365], ["N", 0.8333, 0.1667, 0.5365], ["Ga", 0.0, 0.5, 0.4942], ["Ga", 0.1667, 0.8333, 0.4942], ["Ga", 0.0, 0.0, 0.4942], ["Ga", 0.1667, 0.3333, 0.4942], ["Ga", 0.3333, 0.6667, 0.4942], ["Ga", 0.3333, 0.1667, 0.4942], ["Ga", 0.5, 0.5, 0.4942], ["Ga", 0.6667, 0.8333, 0.4942], ["Ga", 0.5, 0.0, 0.4942], ["Ga", 0.6667, 0.3333, 0.4942], ["Ga", 0.8333, 0.6667, 0.4942], ["Ga", 0.8333, 0.1667, 0.4942], ["N", 0.1667, 0.6667, 0.4803], ["N", 0.3333, 1.0, 0.4803], ["N", 0.1667, 0.1667, 0.4803], ["N", 0.3333, 0.5, 0.4803], ["N", 0.5, 0.8333, 0.4803], ["N", 0.5, 0.3333, 0.4803], ["N", 0.6667, 0.6667, 0.4803], ["N", 0.8333, 1.0, 0.4803], ["N", 0.6667, 0.1667, 0.4803], ["N", 0.8333, 0.5, 0.4803], ["N", 0.0, 0.8333, 0.4803], ["N", 1.0, 0.3333, 0.4803], ["Ga", 0.1667, 0.6667, 0.438], ["Ga", 0.3333, 1.0, 0.438], ["Ga", 0.1667, 0.1667, 0.438], ["Ga", 0.3333, 0.5, 0.438], ["Ga", 0.5, 0.8333, 0.438], ["Ga", 0.5, 0.3333, 0.438], ["Ga", 0.6667, 0.6667, 0.438], ["Ga", 0.8333, 1.0, 0.438], ["Ga", 0.6667, 0.1667, 0.438], ["Ga", 0.8333, 0.5, 0.438], ["Ga", 0.0, 0.8333, 0.438], ["Ga", 1.0, 0.3333, 0.438], ["N", 0.0, 0.5, 0.4242], ["N", 0.1667, 0.8333, 0.4242], ["N", 0.0, 0.0, 0.4242], ["N", 0.1667, 0.3333, 0.4242], ["N", 0.3333, 0.6667, 0.4242], ["N", 0.3333, 0.1667, 0.4242], ["N", 0.5, 0.5, 0.4242], ["N", 0.6667, 0.8333, 0.4242], ["N", 0.5, 0.0, 0.4242], ["N", 0.6667, 0.3333, 0.4242], ["N", 0.8333, 0.6667, 0.4242], ["N", 0.8333, 0.1667, 0.4242], ["Ga", 0.0, 0.5, 0.3819], ["Ga", 0.1667, 0.8333, 0.3819], ["Ga", 0.0, 0.0, 0.3819], ["Ga", 0.1667, 0.3333, 0.3819], ["Ga", 0.3333, 0.6667, 0.3819], ["Ga", 0.3333, 0.1667, 0.3819], ["Ga", 0.5, 0.5, 0.3819], ["Ga", 0.6667, 0.8333, 0.3819], ["Ga", 0.5, 0.0, 0.3819], ["Ga", 0.6667, 0.3333, 0.3819], ["Ga", 0.8333, 0.6667, 0.3819], ["Ga", 0.8333, 0.1667, 0.3819], ["N", 0.1667, 0.6667, 0.3681], ["N", 0.3333, 1.0, 0.3681], ["N", 0.1667, 0.1667, 0.3681], ["N", 0.3333, 0.5, 0.3681], ["N", 0.5, 0.8333, 0.3681], ["N", 0.5, 0.3333, 0.3681], ["N", 0.6667, 0.6667, 0.3681], ["N", 0.8333, 1.0, 0.3681], ["N", 0.6667, 0.1667, 0.3681], ["N", 0.8333, 0.5, 0.3681], ["N", 0.0, 0.8333, 0.3681], ["N", 1.0, 0.3333, 0.3681], ["H", 0.3333, 1.0, 0.346], ["H", 0.1667, 0.1667, 0.346], ["H", 0.3333, 0.5, 0.346], ["H", 0.5, 0.8333, 0.346], ["H", 0.6667, 0.6667, 0.346], ["H", 0.6667, 0.1667, 0.346], ["H", 0.8333, 0.5, 0.346], ["H", 0.0, 0.8333, 0.346], ["H", 1.0, 0.3333, 0.346], ["Ga", 0.0056, 0.4961, 0.9979], ["Ga", 0.1666, 0.8257, 0.9954], ["Ga", 0.0117, 0.0014, 0.9995], ["Ga", 0.1694, 0.3299, 0.0], ["Ga", 0.3381, 0.6652, 0.9995], ["Ga", 0.3389, 0.1655, 0.0008], ["Ga", 0.5038, 0.4994, 0.0001], ["Ga", 0.6697, 0.834, 0.0075], ["Ga", 0.5021, 0.0036, 0.9988], ["Ga", 0.6698, 0.3387, 0.0022], ["Ga", 0.839, 0.6721, 0.0007], ["Ga", 0.8343, 0.1687, 0.9991], ["N", 0.1707, 0.6638, 0.0128], ["N", 0.3319, 0.992, 0.0129], ["N", 0.1709, 0.1665, 0.0149], ["N", 0.3361, 0.4983, 0.0134], ["N", 0.5038, 0.8374, 0.014], ["N", 0.5034, 0.336, 0.0153], ["N", 0.6706, 0.668, 0.0152], ["N", 0.8398, 0.0025, 0.0121], ["N", 0.6685, 0.1677, 0.0138], ["N", 0.8414, 0.5048, 0.0133], ["N", 0.0063, 0.8338, 0.0139], ["N", 0.0013, 0.3299, 0.0137], ["Ga", 0.1666, 0.6668, 0.055], ["Ga", 0.332, 0.9978, 0.0552], ["Ga", 0.1675, 0.1669, 0.0563], ["Ga", 0.3333, 0.4995, 0.0558], ["Ga", 0.4983, 0.834, 0.0568], ["Ga", 0.4999, 0.3334, 0.0567], ["Ga", 0.6671, 0.665, 0.0573], ["Ga", 0.8367, 0.0026, 0.0564], ["Ga", 0.6666, 0.1663, 0.056], ["Ga", 0.8355, 0.5011, 0.0558], ["Ga", 0.002, 0.8336, 0.0557], ["Ga", 0.0005, 0.3336, 0.0558], ["N", 0.0, 0.5, 0.07], ["N", 0.1667, 0.8333, 0.07], ["N", 0.0, 0.0, 0.07], ["N", 0.1667, 0.3333, 0.07], ["N", 0.3333, 0.6667, 0.07], ["N", 0.3333, 0.1667, 0.07], ["N", 0.5, 0.5, 0.07], ["N", 0.6667, 0.8333, 0.07], ["N", 0.5, 0.0, 0.07], ["N", 0.6667, 0.3333, 0.07], ["N", 0.8333, 0.6667, 0.07], ["N", 0.8333, 0.1667, 0.07], ["Ga", 0.0, 0.5, 0.1123], ["Ga", 0.1667, 0.8333, 0.1123], ["Ga", 0.0, 0.0, 0.1123], ["Ga", 0.1667, 0.3333, 0.1123], ["Ga", 0.3333, 0.6667, 0.1123], ["Ga", 0.3333, 0.1667, 0.1123], ["Ga", 0.5, 0.5, 0.1123], ["Ga", 0.6667, 0.8333, 0.1123], ["Ga", 0.5, 0.0, 0.1123], ["Ga", 0.6667, 0.3333, 0.1123], ["Ga", 0.8333, 0.6667, 0.1123], ["Ga", 0.8333, 0.1667, 0.1123], ["N", 0.1667, 0.6667, 0.1261], ["N", 0.3333, 1.0, 0.1261], ["N", 0.1667, 0.1667, 0.1261], ["N", 0.3333, 0.5, 0.1261], ["N", 0.5, 0.8333, 0.1261], ["N", 0.5, 0.3333, 0.1261], ["N", 0.6667, 0.6667, 0.1261], ["N", 0.8333, 1.0, 0.1261], ["N", 0.6667, 0.1667, 0.1261], ["N", 0.8333, 0.5, 0.1261], ["N", 0.0, 0.8333, 0.1261], ["N", 1.0, 0.3333, 0.1261], ["Ga", 0.1667, 0.6667, 0.1684], ["Ga", 0.3333, 1.0, 0.1684], ["Ga", 0.1667, 0.1667, 0.1684], ["Ga", 0.3333, 0.5, 0.1684], ["Ga", 0.5, 0.8333, 0.1684], ["Ga", 0.5, 0.3333, 0.1684], ["Ga", 0.6667, 0.6667, 0.1684], ["Ga", 0.8333, 1.0, 0.1684], ["Ga", 0.6667, 0.1667, 0.1684], ["Ga", 0.8333, 0.5, 0.1684], ["Ga", 0.0, 0.8333, 0.1684], ["Ga", 1.0, 0.3333, 0.1684], ["N", 0.0, 0.5, 0.1822], ["N", 0.1667, 0.8333, 0.1822], ["N", 0.0, 0.0, 0.1822], ["N", 0.1667, 0.3333, 0.1822], ["N", 0.3333, 0.6667, 0.1822], ["N", 0.3333, 0.1667, 0.1822], ["N", 0.5, 0.5, 0.1822], ["N", 0.6667, 0.8333, 0.1822], ["N", 0.5, 0.0, 0.1822], ["N", 0.6667, 0.3333, 0.1822], ["N", 0.8333, 0.6667, 0.1822], ["N", 0.8333, 0.1667, 0.1822], ["Ga", 0.0, 0.5, 0.2245], ["Ga", 0.1667, 0.8333, 0.2245], ["Ga", 0.0, 0.0, 0.2245], ["Ga", 0.1667, 0.3333, 0.2245], ["Ga", 0.3333, 0.6667, 0.2245], ["Ga", 0.3333, 0.1667, 0.2245], ["Ga", 0.5, 0.5, 0.2245], ["Ga", 0.6667, 0.8333, 0.2245], ["Ga", 0.5, 0.0, 0.2245], ["Ga", 0.6667, 0.3333, 0.2245], ["Ga", 0.8333, 0.6667, 0.2245], ["Ga", 0.8333, 0.1667, 0.2245], ["N", 0.1667, 0.6667, 0.2384], ["N", 0.3333, 1.0, 0.2384], ["N", 0.1667, 0.1667, 0.2384], ["N", 0.3333, 0.5, 0.2384], ["N", 0.5, 0.8333, 0.2384], ["N", 0.5, 0.3333, 0.2384], ["N", 0.6667, 0.6667, 0.2384], ["N", 0.8333, 1.0, 0.2384], ["N", 0.6667, 0.1667, 0.2384], ["N", 0.8333, 0.5, 0.2384], ["N", 0.0, 0.8333, 0.2384], ["N", 1.0, 0.3333, 0.2384], ["H", 0.3333, 1.0, 0.2604], ["H", 0.1667, 0.1667, 0.2604], ["H", 0.3333, 0.5, 0.2604], ["H", 0.5, 0.8333, 0.2604], ["H", 0.6667, 0.6667, 0.2604], ["H", 0.6667, 0.1667, 0.2604], ["H", 0.8333, 0.5, 0.2604], ["H", 0.0, 0.8333, 0.2604], ["H", 1.0, 0.3333, 0.2604], ["O", 0.2632, 0.5926, 0.751], ["Sc", 0.9156, 0.4396, 0.7274], ["O", 0.3767, 0.1493, 0.7433], ["N", 0.8297, 0.3906, 0.8566], ["Sc", 0.4796, 0.6236, 0.9325], ["O", 0.3028, 0.0236, 0.8525], ["O", 0.097, 0.7569, 0.8632], ["O", 0.5167, 0.3173, 0.8575], ["O", 0.1418, 0.3521, 0.6479], ["O", 0.5474, 0.0882, 0.7], ["O", 0.8194, 0.5243, 0.8014], ["Sc", 0.8504, 0.9926, 0.8325], ["O", 0.0304, 0.0088, 0.852], ["Sc", 0.4804, 0.8673, 0.8098], ["Al", 0.4245, 0.6325, 0.7673], ["O", 0.3176, 0.4689, 0.9114], ["Sc", 0.4226, 0.3991, 0.8862], ["Al", 0.6466, 0.1752, 0.666], ["O", 0.6843, 0.2538, 0.9114], ["O", 0.4323, 0.0101, 0.7994], ["O", 0.7358, 0.3128, 0.7507], ["Al", 0.2225, 0.0785, 0.7219], ["Al", 0.9467, 0.3088, 0.6704], ["Sc", 0.0046, 0.8161, 0.6675], ["O", 0.2627, 0.1223, 0.8048], ["O", 0.3286, 0.8759, 0.7464], ["Sc", 0.1438, 0.1882, 0.6688], ["N", 0.8972, 0.5702, 0.9131], ["Sc", 0.5645, 0.2548, 0.7244], ["O", 0.9767, 0.4698, 0.648], ["O", 0.0718, 0.8532, 0.8032], ["O", 0.307, 0.7794, 0.6923], ["O", 0.5829, 0.6268, 0.784], ["N", 0.1403, 0.791, 0.9542], ["Sc", 0.7055, 0.4645, 0.8399], ["Al", 0.0615, 0.6159, 0.9353], ["O", 0.3281, 0.2097, 0.6454], ["O", 0.3826, 0.6916, 0.9611], ["O", 0.377, 0.6721, 0.6442], ["Sc", 0.5474, 0.6865, 0.6684], ["O", 0.6198, 0.8718, 0.6934], ["Al", 0.1126, 0.5373, 0.7745], ["O", 0.5903, 0.5393, 0.9059], ["N", 0.6554, 0.3388, 0.6487], ["O", 0.6681, 0.2348, 0.8115], ["O", 0.8398, 0.6976, 0.9605], ["Sc", 0.4526, 0.1731, 0.8225], ["O", 0.6767, 0.3442, 0.9625], ["O", 0.8024, 0.3255, 0.6898], ["O", 0.8898, 0.8587, 0.6949], ["Al", 0.6668, 0.191, 0.9478], ["O", 0.3592, 0.5197, 0.6963], ["O", 0.3524, 0.174, 0.9626], ["Sc", 0.3707, 0.8371, 0.9346], ["Al", 0.9593, 0.9955, 0.8889], ["O", 0.0422, 0.1402, 0.9113], ["Al", 0.7057, 0.7906, 0.7703], ["N", 0.3763, 0.7953, 0.8491], ["Sc", 0.213, 0.1745, 0.9389], ["O", 0.2136, 0.9627, 0.6936], ["O", 0.6351, 0.6264, 0.7005], ["O", 0.5221, 0.0243, 0.9581], ["O", 0.2095, 0.6611, 0.9116], ["Sc", 0.2887, 0.9966, 0.7736], ["O", 0.8583, 0.9157, 0.79], ["N", 0.9222, 0.6225, 0.6993], ["O", 0.2337, 0.4905, 0.8586], ["Al", 0.0004, 0.8332, 0.9447], ["O", 0.9593, 0.1649, 0.6847], ["O", 0.0361, 0.6197, 0.7539], ["Sc", 0.1545, 0.7647, 0.7246], ["Al", 0.5299, 0.4607, 0.771], ["Sc", 0.1829, 0.3926, 0.7301], ["Al", 0.7124, 0.3611, 0.785], ["Al", 0.838, 0.494, 0.666], ["O", 0.4834, 0.0239, 0.6476], ["O", 0.3916, 0.4602, 0.7502], ["O", 0.6105, 0.4528, 0.7396], ["O", 0.0121, 0.0009, 0.6471], ["O", 0.7926, 0.9531, 0.8758], ["O", 0.9707, 0.8536, 0.9061], ["Sc", 0.4844, 0.1535, 0.8895], ["Al", 0.1983, 0.5107, 0.896], ["O", 0.8155, 0.1772, 0.9585], ["O", 0.7002, 0.8275, 0.6432], ["O", 0.8231, 0.752, 0.7502], ["O", 0.649, 0.9011, 0.8283], ["O", 0.0715, 0.4362, 0.6995], ["Sc", 0.9986, 0.274, 0.935], ["Al", 0.808, 0.6932, 0.7134], ["O", 0.5141, 0.5061, 0.6447], ["O", 0.1885, 0.2102, 0.7121], ["O", 0.8623, 0.648, 0.6444], ["O", 0.1561, 0.3001, 0.9606], ["Al", 0.8517, 0.3989, 0.8962], ["O", 0.1816, 0.8371, 0.6451], ["Sc", 0.0159, 0.3822, 0.8491], ["O", 0.887, 0.189, 0.8341], ["Al", 0.9422, 0.7042, 0.8847], ["O", 0.8364, 0.6551, 0.8532], ["O", 0.359, 0.224, 0.9052], ["O", 0.564, 0.813, 0.7566], ["Al", 0.2727, 0.6228, 0.8325], ["O", 0.3739, 0.9519, 0.9003], ["O", 0.4754, 0.3302, 0.6949], ["Al", 0.3249, 0.9243, 0.6694], ["Sc", 0.9938, 0.6567, 0.8236], ["Sc", 0.4927, 0.8944, 0.7197], ["O", 0.0406, 0.9945, 0.9602], ["Sc", 0.8153, 0.9692, 0.6747], ["Al", 0.157, 0.9989, 0.8314], ["O", 0.3783, 0.658, 0.8019], ["O", 0.5477, 0.5348, 0.9619], ["O", 0.548, 0.3567, 0.796], ["O", 0.5159, 0.7998, 0.9112], ["Al", 0.4957, 0.3469, 0.6575], ["Al", 0.9713, 0.8641, 0.7726], ["Al", 0.4879, 0.4755, 0.7145], ["Sc", 0.5813, 0.8982, 0.8729], ["N", 0.0107, 0.3814, 0.897], ["Al", 0.2805, 0.8635, 0.8685], ["O", 0.5953, 0.088, 0.8619], ["Al", 0.7399, 0.209, 0.8421], ["Sc", 0.702, 0.5165, 0.9387], ["N", 0.0982, 0.5474, 0.8145], ["Sc", 0.2334, 0.5637, 0.6731], ["O", 0.7915, 0.1639, 0.6475], ["O", 0.021, 0.4738, 0.9585], ["O", 0.1085, 0.9389, 0.7468], ["O", 0.0268, 0.3732, 0.7556]]}, "structure_after_r2scan": {"lattice_angstrom": [[9.567, 5.524, 0.0], [-9.567, 5.524, 0.0], [0.0, 0.0, 46.268]], "sites_fractional": [["Ga", 0.9937, 0.4963, 0.6075], ["Ga", 0.1655, 0.8326, 0.6054], ["Ga", 0.9977, 0.0004, 0.6065], ["Ga", 0.1611, 0.3377, 0.6074], ["Ga", 0.3372, 0.6689, 0.6057], ["Ga", 0.3274, 0.1701, 0.6062], ["Ga", 0.4984, 0.5021, 0.605], ["Ga", 0.6683, 0.8344, 0.6049], ["Ga", 0.4936, 0.0024, 0.6071], ["Ga", 0.6626, 0.3345, 0.6075], ["Ga", 0.8297, 0.6624, 0.6057], ["Ga", 0.8227, 0.165, 0.6069], ["N", 0.1644, 0.6631, 0.5936], ["N", 0.3289, 0.0029, 0.5925], ["N", 0.161, 0.1701, 0.593], ["N", 0.3293, 0.4988, 0.5923], ["N", 0.501, 0.839, 0.5927], ["N", 0.4967, 0.3337, 0.592], ["N", 0.6663, 0.6666, 0.5915], ["N", 0.8334, 0.0043, 0.5928], ["N", 0.6595, 0.1664, 0.5926], ["N", 0.8306, 0.4968, 0.5921], ["N", 0.9976, 0.8332, 0.5928], ["N", 0.9924, 0.3306, 0.5931], ["Ga", 0.1659, 0.6654, 0.5507], ["Ga", 0.3334, 0.001, 0.5504], ["Ga", 0.166, 0.1675, 0.5507], ["Ga", 0.3325, 0.4992, 0.5502], ["Ga", 0.5004, 0.8348, 0.5504], ["Ga", 0.5001, 0.3333, 0.5503], ["Ga", 0.6669, 0.6664, 0.5498], ["Ga", 0.8339, 0.0014, 0.5504], ["Ga", 0.6657, 0.1669, 0.5506], ["Ga", 0.8329, 0.499, 0.5504], ["Ga", 0.9995, 0.8334, 0.5505], ["Ga", 0.9989, 0.3329, 0.5508], ["N", 0.0, 0.5, 0.5365], ["N", 0.1667, 0.8333, 0.5365], ["N", 0.0, 0.0, 0.5365], ["N", 0.1667, 0.3333, 0.5365], ["N", 0.3333, 0.6667, 0.5365], ["N", 0.3333, 0.1667, 0.5365], ["N", 0.5, 0.5, 0.5365], ["N", 0.6667, 0.8333, 0.5365], ["N", 0.5, 0.0, 0.5365], ["N", 0.6667, 0.3333, 0.5365], ["N", 0.8333, 0.6667, 0.5365], ["N", 0.8333, 0.1667, 0.5365], ["Ga", 0.0, 0.5, 0.4942], ["Ga", 0.1667, 0.8333, 0.4942], ["Ga", 0.0, 0.0, 0.4942], ["Ga", 0.1667, 0.3333, 0.4942], ["Ga", 0.3333, 0.6667, 0.4942], ["Ga", 0.3333, 0.1667, 0.4942], ["Ga", 0.5, 0.5, 0.4942], ["Ga", 0.6667, 0.8333, 0.4942], ["Ga", 0.5, 0.0, 0.4942], ["Ga", 0.6667, 0.3333, 0.4942], ["Ga", 0.8333, 0.6667, 0.4942], ["Ga", 0.8333, 0.1667, 0.4942], ["N", 0.1667, 0.6667, 0.4803], ["N", 0.3333, 1.0, 0.4803], ["N", 0.1667, 0.1667, 0.4803], ["N", 0.3333, 0.5, 0.4803], ["N", 0.5, 0.8333, 0.4803], ["N", 0.5, 0.3333, 0.4803], ["N", 0.6667, 0.6667, 0.4803], ["N", 0.8333, 1.0, 0.4803], ["N", 0.6667, 0.1667, 0.4803], ["N", 0.8333, 0.5, 0.4803], ["N", 0.0, 0.8333, 0.4803], ["N", 1.0, 0.3333, 0.4803], ["Ga", 0.1667, 0.6667, 0.438], ["Ga", 0.3333, 1.0, 0.438], ["Ga", 0.1667, 0.1667, 0.438], ["Ga", 0.3333, 0.5, 0.438], ["Ga", 0.5, 0.8333, 0.438], ["Ga", 0.5, 0.3333, 0.438], ["Ga", 0.6667, 0.6667, 0.438], ["Ga", 0.8333, 1.0, 0.438], ["Ga", 0.6667, 0.1667, 0.438], ["Ga", 0.8333, 0.5, 0.438], ["Ga", 0.0, 0.8333, 0.438], ["Ga", 1.0, 0.3333, 0.438], ["N", 0.0, 0.5, 0.4242], ["N", 0.1667, 0.8333, 0.4242], ["N", 0.0, 0.0, 0.4242], ["N", 0.1667, 0.3333, 0.4242], ["N", 0.3333, 0.6667, 0.4242], ["N", 0.3333, 0.1667, 0.4242], ["N", 0.5, 0.5, 0.4242], ["N", 0.6667, 0.8333, 0.4242], ["N", 0.5, 0.0, 0.4242], ["N", 0.6667, 0.3333, 0.4242], ["N", 0.8333, 0.6667, 0.4242], ["N", 0.8333, 0.1667, 0.4242], ["Ga", 0.0, 0.5, 0.3819], ["Ga", 0.1667, 0.8333, 0.3819], ["Ga", 0.0, 0.0, 0.3819], ["Ga", 0.1667, 0.3333, 0.3819], ["Ga", 0.3333, 0.6667, 0.3819], ["Ga", 0.3333, 0.1667, 0.3819], ["Ga", 0.5, 0.5, 0.3819], ["Ga", 0.6667, 0.8333, 0.3819], ["Ga", 0.5, 0.0, 0.3819], ["Ga", 0.6667, 0.3333, 0.3819], ["Ga", 0.8333, 0.6667, 0.3819], ["Ga", 0.8333, 0.1667, 0.3819], ["N", 0.1667, 0.6667, 0.3681], ["N", 0.3333, 1.0, 0.3681], ["N", 0.1667, 0.1667, 0.3681], ["N", 0.3333, 0.5, 0.3681], ["N", 0.5, 0.8333, 0.3681], ["N", 0.5, 0.3333, 0.3681], ["N", 0.6667, 0.6667, 0.3681], ["N", 0.8333, 1.0, 0.3681], ["N", 0.6667, 0.1667, 0.3681], ["N", 0.8333, 0.5, 0.3681], ["N", 0.0, 0.8333, 0.3681], ["N", 1.0, 0.3333, 0.3681], ["H", 0.3333, 1.0, 0.346], ["H", 0.1667, 0.1667, 0.346], ["H", 0.3333, 0.5, 0.346], ["H", 0.5, 0.8333, 0.346], ["H", 0.6667, 0.6667, 0.346], ["H", 0.6667, 0.1667, 0.346], ["H", 0.8333, 0.5, 0.346], ["H", 0.0, 0.8333, 0.346], ["H", 1.0, 0.3333, 0.346], ["Ga", 0.0053, 0.4962, 0.998], ["Ga", 0.1654, 0.8247, 0.9954], ["Ga", 0.0115, 0.0008, 0.9995], ["Ga", 0.1683, 0.329, 1.0], ["Ga", 0.3379, 0.665, 0.9994], ["Ga", 0.3379, 0.1654, 0.0007], ["Ga", 0.5036, 0.4994, 0.0001], ["Ga", 0.6691, 0.8335, 0.007], ["Ga", 0.5012, 0.0031, 0.9988], ["Ga", 0.6693, 0.3387, 0.0023], ["Ga", 0.8381, 0.6717, 0.0006], ["Ga", 0.8334, 0.1685, 0.9992], ["N", 0.1706, 0.6635, 0.0129], ["N", 0.3315, 0.9922, 0.0128], ["N", 0.1704, 0.1659, 0.0149], ["N", 0.3356, 0.4979, 0.0133], ["N", 0.5035, 0.8373, 0.014], ["N", 0.5028, 0.3356, 0.0152], ["N", 0.6702, 0.6679, 0.0152], ["N", 0.8395, 0.0023, 0.012], ["N", 0.6678, 0.1676, 0.0139], ["N", 0.8412, 0.5049, 0.0133], ["N", 0.0057, 0.8332, 0.014], ["N", 0.0007, 0.3297, 0.0137], ["Ga", 0.1667, 0.6668, 0.055], ["Ga", 0.3319, 0.9978, 0.0551], ["Ga", 0.1675, 0.1669, 0.0562], ["Ga", 0.3332, 0.4994, 0.0556], ["Ga", 0.4984, 0.8341, 0.0566], ["Ga", 0.4997, 0.3333, 0.0566], ["Ga", 0.6672, 0.665, 0.0572], ["Ga", 0.8366, 0.0026, 0.0561], ["Ga", 0.6663, 0.1663, 0.056], ["Ga", 0.8355, 0.5012, 0.0557], ["Ga", 0.0019, 0.8335, 0.0557], ["Ga", 0.0005, 0.3337, 0.0557], ["N", 0.0, 0.5, 0.07], ["N", 0.1667, 0.8333, 0.07], ["N", 0.0, 0.0, 0.07], ["N", 0.1667, 0.3333, 0.07], ["N", 0.3333, 0.6667, 0.07], ["N", 0.3333, 0.1667, 0.07], ["N", 0.5, 0.5, 0.07], ["N", 0.6667, 0.8333, 0.07], ["N", 0.5, 0.0, 0.07], ["N", 0.6667, 0.3333, 0.07], ["N", 0.8333, 0.6667, 0.07], ["N", 0.8333, 0.1667, 0.07], ["Ga", 0.0, 0.5, 0.1123], ["Ga", 0.1667, 0.8333, 0.1123], ["Ga", 0.0, 0.0, 0.1123], ["Ga", 0.1667, 0.3333, 0.1123], ["Ga", 0.3333, 0.6667, 0.1123], ["Ga", 0.3333, 0.1667, 0.1123], ["Ga", 0.5, 0.5, 0.1123], ["Ga", 0.6667, 0.8333, 0.1123], ["Ga", 0.5, 0.0, 0.1123], ["Ga", 0.6667, 0.3333, 0.1123], ["Ga", 0.8333, 0.6667, 0.1123], ["Ga", 0.8333, 0.1667, 0.1123], ["N", 0.1667, 0.6667, 0.1261], ["N", 0.3333, 1.0, 0.1261], ["N", 0.1667, 0.1667, 0.1261], ["N", 0.3333, 0.5, 0.1261], ["N", 0.5, 0.8333, 0.1261], ["N", 0.5, 0.3333, 0.1261], ["N", 0.6667, 0.6667, 0.1261], ["N", 0.8333, 1.0, 0.1261], ["N", 0.6667, 0.1667, 0.1261], ["N", 0.8333, 0.5, 0.1261], ["N", 0.0, 0.8333, 0.1261], ["N", 1.0, 0.3333, 0.1261], ["Ga", 0.1667, 0.6667, 0.1684], ["Ga", 0.3333, 1.0, 0.1684], ["Ga", 0.1667, 0.1667, 0.1684], ["Ga", 0.3333, 0.5, 0.1684], ["Ga", 0.5, 0.8333, 0.1684], ["Ga", 0.5, 0.3333, 0.1684], ["Ga", 0.6667, 0.6667, 0.1684], ["Ga", 0.8333, 1.0, 0.1684], ["Ga", 0.6667, 0.1667, 0.1684], ["Ga", 0.8333, 0.5, 0.1684], ["Ga", 0.0, 0.8333, 0.1684], ["Ga", 1.0, 0.3333, 0.1684], ["N", 0.0, 0.5, 0.1822], ["N", 0.1667, 0.8333, 0.1822], ["N", 0.0, 0.0, 0.1822], ["N", 0.1667, 0.3333, 0.1822], ["N", 0.3333, 0.6667, 0.1822], ["N", 0.3333, 0.1667, 0.1822], ["N", 0.5, 0.5, 0.1822], ["N", 0.6667, 0.8333, 0.1822], ["N", 0.5, 0.0, 0.1822], ["N", 0.6667, 0.3333, 0.1822], ["N", 0.8333, 0.6667, 0.1822], ["N", 0.8333, 0.1667, 0.1822], ["Ga", 0.0, 0.5, 0.2245], ["Ga", 0.1667, 0.8333, 0.2245], ["Ga", 0.0, 0.0, 0.2245], ["Ga", 0.1667, 0.3333, 0.2245], ["Ga", 0.3333, 0.6667, 0.2245], ["Ga", 0.3333, 0.1667, 0.2245], ["Ga", 0.5, 0.5, 0.2245], ["Ga", 0.6667, 0.8333, 0.2245], ["Ga", 0.5, 0.0, 0.2245], ["Ga", 0.6667, 0.3333, 0.2245], ["Ga", 0.8333, 0.6667, 0.2245], ["Ga", 0.8333, 0.1667, 0.2245], ["N", 0.1667, 0.6667, 0.2384], ["N", 0.3333, 1.0, 0.2384], ["N", 0.1667, 0.1667, 0.2384], ["N", 0.3333, 0.5, 0.2384], ["N", 0.5, 0.8333, 0.2384], ["N", 0.5, 0.3333, 0.2384], ["N", 0.6667, 0.6667, 0.2384], ["N", 0.8333, 1.0, 0.2384], ["N", 0.6667, 0.1667, 0.2384], ["N", 0.8333, 0.5, 0.2384], ["N", 0.0, 0.8333, 0.2384], ["N", 1.0, 0.3333, 0.2384], ["H", 0.3333, 1.0, 0.2604], ["H", 0.1667, 0.1667, 0.2604], ["H", 0.3333, 0.5, 0.2604], ["H", 0.5, 0.8333, 0.2604], ["H", 0.6667, 0.6667, 0.2604], ["H", 0.6667, 0.1667, 0.2604], ["H", 0.8333, 0.5, 0.2604], ["H", 0.0, 0.8333, 0.2604], ["H", 1.0, 0.3333, 0.2604], ["O", 0.2637, 0.5887, 0.7522], ["Sc", 0.9136, 0.4372, 0.7276], ["O", 0.3758, 0.1468, 0.7429], ["N", 0.8279, 0.387, 0.8569], ["Sc", 0.4772, 0.62, 0.9322], ["O", 0.3015, 0.0217, 0.8521], ["O", 0.0958, 0.7538, 0.8632], ["O", 0.5143, 0.3151, 0.8573], ["O", 0.1355, 0.3485, 0.6481], ["O", 0.543, 0.0857, 0.6999], ["O", 0.8189, 0.5187, 0.8017], ["Sc", 0.8491, 0.9904, 0.8325], ["O", 0.0302, 0.0073, 0.8522], ["Sc", 0.4784, 0.8622, 0.8088], ["Al", 0.425, 0.6283, 0.7682], ["O", 0.3134, 0.4633, 0.912], ["Sc", 0.4174, 0.3966, 0.8854], ["Al", 0.6435, 0.1737, 0.666], ["O", 0.6805, 0.2532, 0.9116], ["O", 0.4294, 0.0056, 0.7991], ["O", 0.7333, 0.3094, 0.7508], ["Al", 0.2214, 0.0791, 0.7219], ["Al", 0.945, 0.3074, 0.6703], ["Sc", 0.0006, 0.8167, 0.6669], ["O", 0.2612, 0.1206, 0.8046], ["O", 0.3213, 0.8697, 0.7464], ["Sc", 0.1393, 0.1864, 0.6691], ["N", 0.8953, 0.5676, 0.9131], ["Sc", 0.5637, 0.2548, 0.724], ["O", 0.974, 0.4684, 0.6483], ["O", 0.0704, 0.852, 0.803], ["O", 0.3003, 0.7781, 0.6923], ["O", 0.586, 0.6257, 0.7838], ["N", 0.1376, 0.7873, 0.9545], ["Sc", 0.7048, 0.4612, 0.84], ["Al", 0.0595, 0.6126, 0.9353], ["O", 0.3248, 0.2084, 0.6455], ["O", 0.3837, 0.691, 0.9612], ["O", 0.3714, 0.6704, 0.6445], ["Sc", 0.5426, 0.6847, 0.6685], ["O", 0.6133, 0.8681, 0.6941], ["Al", 0.1116, 0.5359, 0.7746], ["O", 0.5857, 0.5347, 0.9057], ["N", 0.6526, 0.3378, 0.6489], ["O", 0.6659, 0.2302, 0.812], ["O", 0.838, 0.6957, 0.9605], ["Sc", 0.4512, 0.1712, 0.8221], ["O", 0.6755, 0.3436, 0.9627], ["O", 0.7998, 0.3237, 0.6898], ["O", 0.8865, 0.8575, 0.6948], ["Al", 0.6638, 0.19, 0.9478], ["O", 0.3565, 0.5211, 0.6967], ["O", 0.3499, 0.1746, 0.9625], ["Sc", 0.3691, 0.8339, 0.9341], ["Al", 0.9572, 0.9916, 0.8888], ["O", 0.0368, 0.1351, 0.9116], ["Al", 0.7054, 0.7913, 0.7705], ["N", 0.3756, 0.793, 0.8488], ["Sc", 0.2103, 0.1727, 0.9384], ["O", 0.2106, 0.9632, 0.6935], ["O", 0.6321, 0.6262, 0.7003], ["O", 0.52, 0.0229, 0.9582], ["O", 0.2075, 0.6563, 0.9121], ["Sc", 0.2872, 0.9946, 0.7734], ["O", 0.858, 0.9138, 0.7903], ["N", 0.9202, 0.6223, 0.6993], ["O", 0.2333, 0.4873, 0.8591], ["Al", 0.9983, 0.8304, 0.9446], ["O", 0.9554, 0.1629, 0.6851], ["O", 0.0354, 0.618, 0.7538], ["Sc", 0.1463, 0.7659, 0.7243], ["Al", 0.5356, 0.4612, 0.7703], ["Sc", 0.1825, 0.3922, 0.7305], ["Al", 0.7118, 0.3554, 0.7853], ["Al", 0.8357, 0.4936, 0.6661], ["O", 0.4799, 0.0226, 0.6476], ["O", 0.3938, 0.4582, 0.7502], ["O", 0.6138, 0.4545, 0.7386], ["O", 0.0085, 0.0001, 0.6471], ["O", 0.7903, 0.9468, 0.8756], ["O", 0.9687, 0.8504, 0.9061], ["Sc", 0.4799, 0.1509, 0.8892], ["Al", 0.1961, 0.5067, 0.8963], ["O", 0.8122, 0.1757, 0.9587], ["O", 0.6954, 0.8275, 0.6435], ["O", 0.8221, 0.7528, 0.75], ["O", 0.6484, 0.9045, 0.8279], ["O", 0.0686, 0.4334, 0.6998], ["Sc", 0.9951, 0.2708, 0.935], ["Al", 0.8046, 0.6916, 0.7133], ["O", 0.5104, 0.5046, 0.6448], ["O", 0.1868, 0.2105, 0.7124], ["O", 0.8587, 0.6468, 0.6444], ["O", 0.1516, 0.2957, 0.9609], ["Al", 0.8491, 0.3958, 0.8965], ["O", 0.1786, 0.8376, 0.6451], ["Sc", 0.014, 0.381, 0.8491], ["O", 0.8861, 0.1868, 0.8349], ["Al", 0.9407, 0.7014, 0.8846], ["O", 0.8349, 0.652, 0.8532], ["O", 0.3538, 0.2216, 0.9045], ["O", 0.5604, 0.8127, 0.7583], ["Al", 0.2729, 0.6189, 0.8329], ["O", 0.3692, 0.9488, 0.9001], ["O", 0.4708, 0.329, 0.6949], ["Al", 0.3214, 0.9242, 0.6694], ["Sc", 0.993, 0.655, 0.8235], ["Sc", 0.4853, 0.8912, 0.7199], ["O", 0.0397, 0.9917, 0.9604], ["Sc", 0.8091, 0.9673, 0.6753], ["Al", 0.1555, 0.9974, 0.8311], ["O", 0.381, 0.6487, 0.8033], ["O", 0.5472, 0.5337, 0.9619], ["O", 0.5478, 0.3526, 0.7951], ["O", 0.5121, 0.7955, 0.9107], ["Al", 0.4921, 0.3456, 0.6576], ["Al", 0.9697, 0.8629, 0.7725], ["Al", 0.4863, 0.4753, 0.7143], ["Sc", 0.5793, 0.8949, 0.8723], ["N", 0.0081, 0.3785, 0.8973], ["Al", 0.2794, 0.8619, 0.8679], ["O", 0.5947, 0.0857, 0.8629], ["Al", 0.7378, 0.2045, 0.8426], ["Sc", 0.7, 0.5145, 0.9382], ["N", 0.0993, 0.5473, 0.8148], ["Sc", 0.2288, 0.5656, 0.6738], ["O", 0.7886, 0.1627, 0.6475], ["O", 0.0192, 0.4717, 0.9589], ["O", 0.1067, 0.9379, 0.7466], ["O", 0.0247, 0.3716, 0.7558]]}, "definitions": "The barrier for holes is the channel's valence edge less the insulator's, and that for electrons is the insulator's conduction edge less the channel's. By our own rule, the glass's valence edge passes over one filled level for every 20 anions, which in oxides usually puts it 0.2 to 0.7 eV under the highest, and with nitrogen can put it further. Its conduction edge passes over up to as many empty levels that are spread over fewer than ten atoms.", "run_times": ["r²SCAN and HSE06 on the channel's crystal (4 atoms): 11 s on 16 vCPUs (Intel Xeon).", "melt, quench and vibrations of the glass with PET-MAD, 6 runs (117 atoms): 1,244 to 2,709 s each on 4 vCPUs (AMD EPYC, Intel Xeon).", "r²SCAN relaxation of the glass in the DFT code, 6 runs (117 atoms): 104 to 461 s each on 16 vCPUs (AMD EPYC, Intel Xeon).", "levels of the glass in the DFT code, once with HSE06 and twice with dielectric-dependent PBE0, 6 runs (117 atoms): 221 to 596 s each on 16 vCPUs (AMD EPYC, Intel Xeon).", "melt and quench of the insulator on the channel with PET-MAD, 10 runs (298 atoms): 1,345 to 2,176 s each on 16 vCPUs (AMD EPYC).", "r²SCAN relaxation of the stack in the DFT code, 10 runs (388 atoms): 337 to 770 s each on 16 vCPUs (Intel Xeon)."]}